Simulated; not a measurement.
{"formula": "CuInTe2", "space_group": "I-42d", "property": "the elastic constants, and the bulk, shear and Young's moduli", "method": {"name": "small strains, starting from the crystal as relaxed in vdW-DF3-opt2", "program": "VASP 6.6.1", "run_in": "vdW-DF3-opt2", "as_run": ["VASP strained the relaxed crystal, in vdW-DF3-opt2."], "in_general": "The cell is strained slightly along each independent direction, its atoms are relaxed, and the elastic constants are read from the stresses, in the ground state's own method and magnetic order. The moduli are Hill's means for a dense polycrystal at 0 K. They say how a perfect crystal gives at first, and nothing of when it yields or breaks. Our DFT code, VASP or ABINIT gives the forces and stresses, and our own scripts fit the constants to them. Outside our DFT code they also relax the atoms, and they correct VASP's stress for its cutoff."}, "notes": ["VASP strained the relaxed crystal, in vdW-DF3-opt2."], "structure": {"cell": {"a": 6.24, "c": 12.525}, "sites": [["Cu", "4a", 0, 0, 0], ["In", "4b", 0, 0, 0.5], ["Te", "8d", 0.214, 0.25, 0.125]], "relaxed_in": "vdW-DF3-opt2", "starting_structure": "a measured one from the Crystallography Open Database"}, "values": {"bulk_modulus_in_GPa": 46, "shear_modulus_in_GPa": 19, "Young's_modulus_in_GPa": 50}, "notes_on_the_results": {"notes": ["Elastic constants in GPa (atoms relaxed under strains of about 2%, x along a and y in the plane of a and b): C₁₁ = 61.9, C₁₂ = 39.4, C₁₃ = 38.5, C₃₃ = 61.8, C₄₄ = 26.0, C₆₆ = 26.6.", "A polycrystal, by Hill's mean: bulk modulus 46.5 GPa, shear modulus 18.8 GPa, Young's modulus 49.8 GPa, Poisson's ratio 0.32."]}, "run_times": {"this_calculation": ["The learned potential PET-OMat, finite-difference Hessian to precondition DFT's relaxation, 4 runs (8 atoms): 9 s each on 4 vCPUs (Intel Xeon), summing to 36 s.", "VASP, vdW-DF3-opt2 relaxation in a fixed cell for the elastic constants, 4 runs (8 atoms, 11×11×11 k-mesh, 3 steps): 12 to 32 min each on 16 vCPUs, summing to 89 min.", "Together these used 24 vCPU-hours."]}}